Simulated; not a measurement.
{"formula": "BaS2", "space_group": "I4/mcm", "property": "relaxed structure and formation energy", "method": {"name": "r²SCAN+rVV10", "program": "dft"}, "notes": ["A learned potential took the relaxation's first steps, and DFT finished it. No distortion of lower symmetry was looked for, except any that an order of spins or orbitals brings, so the crystal may be unstable against one.", "The hull is built from a list of measured and predicted phases of these elements, in the same method. Most of those were relaxed by a learned potential and then loosely by DFT, which in a few left the potential's cell as it was.", "The formation energy is relative to bcc Ba and orthorhombic S₈.", "The gap in r²SCAN+rVV10 is typically 20 to 30% too narrow, by our tests."], "values": {"formation_energy_eV_per_atom": -1.672, "energy_above_hull_meV_per_atom": 25, "cohesive_energy_eV_per_atom": 4.47, "band_gap_eV": 1.73, "gap_is_direct": false, "least_direct_gap_eV": 2.05, "density_g_per_cm3": 4.09, "volume_Å3_per_atom": 27.26, "magnetic_order": "none", "dimensions_of_bonding": 3, "is_polar": false, "nearest_neighbours_Å": {"S–S": 2.11, "Ba–S": 3.25}, "neighbours": {"Ba": "8 S at 3.25 Å", "S": "1 S at 2.11 Å and 4 Ba at 3.25 Å"}, "lowest_mixture_of_other_formulas": [{"formula": "BaS3", "space_group": "P-42_1m", "share_of_atoms": 0.667, "formation_energy_eV_per_atom": -1.321, "structure_is_from": "the Materials Project"}, {"formula": "BaS", "space_group": "Fm-3m", "share_of_atoms": 0.333, "formation_energy_eV_per_atom": -2.448, "structure_is_from": "the Materials Project"}], "energy_above_that_mixture_meV_per_atom": 25}, "measured": ["Measured on BaS2 (C2/c): band gap 2.72 eV (nanostructure, diffuse reflectance).", "Measured on BaS2 (YbS2 type, C2/c): density 3.84 g/cm³ (single crystal, X-ray density, X-ray diffraction).", "Measured on BaS2 (C2/c): optical gap 2.7 eV (give or take 0.1, taken as an indirect gap, at room temperature, from a Tauc plot of transmittance, on a polycrystalline film).", "Measured on BaS2 (C2/c): volume 29.04 Å³/atom (diffraction)."], "structure": {"cell": {"a": 6.332, "c": 8.158}, "sites": [["Ba", "4a", 0, 0, 0.25], ["S", "8h", 0.1179, 0.6179, 0]], "relaxed_in": "r²SCAN+rVV10", "before_relaxation": {"source": "a calculated one from the Alexandria database", "space_group": "I4/mcm", "cell": {"a": 6.395, "c": 8.295}, "sites": [["Ba", "4a", 0, 0, 0.25], ["S", "8h", 0.1172, 0.6172, 0]]}}, "notes_on_the_results": {"notes": ["Through its 8 S, Ba shares faces with 2 Ba, edges with 4 Ba, and corners with 8 Ba.", "Another structure of this formula, a measured one (COD 2106695) in space group C2/c, lies 19 meV per atom below the crystal. That structure has a formation energy of −1.691 eV per atom and 29.2 Å³ per atom, and is listed with 6 atoms in its primitive cell. On its own mesh of k-points, that structure's gap is 2.0 eV in r²SCAN+rVV10.", "The relaxed crystal is itself among the listed phases, one built by analogy.", "No moments survive from a start with parallel spins.", "The band gap is indirect, from the zone-boundary point k = (0, 0, 1) to Γ. The least direct gap lies at Γ. Here k is in the reciprocal axes of the conventional cell."], "on_the_method": {"known_error": "On compounds with a large volume per atom in our tests, it missed measured formation enthalpies by 0.06 eV per atom and volumes by 1.7% on average. Its competing phases and elements may have used any of our builds. Put on one zero, their energies agreed within 0.13 meV per atom in nine of ten, but about one magnetic run in fifty ended in another state."}}, "run_times": {"relaxation_and_ground_state": ["The learned potential PET-MAD, first guess at the structure, which DFT may not use (6 atoms): 11 s on 4 vCPUs (Intel Xeon).", "r²SCAN+rVV10 single point, 2 runs (6 atoms): 6 s (6×6×6 k-mesh) and 8 s (75 k-points, spin-polarised) on 4 vCPUs (AMD EPYC).", "r²SCAN+rVV10 relaxation (6 atoms, 75 k-points, 6 steps): 8 s on 4 vCPUs (AMD EPYC).", "r²SCAN+rVV10 single point with band energies, 2 runs (6 atoms, 75 k-points): 7 s (bands at 19 k-points) and 9 s (bands at 59 k-points) on 4 vCPUs (AMD EPYC).", "Together these used 3.3 vCPU-minutes."]}}